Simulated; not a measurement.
{"material": "amorphous La₄₆Hf₃₈Si₁₆ oxynitride with 6% N", "family": "amorphous high-κ oxides", "design": {"base": "La", "second": "Hf", "second_percent": 38, "third": "Si", "third_percent": 16, "fourth": null, "fourth_percent": 0, "nitrogen": 6}, "nominal_atomic_percent": {"Hf": 13.98, "La": 16.92, "N": 3.79, "O": 59.42, "Si": 5.89}, "method": "One cell of this glass, which learned potentials quenched from the melt and DFT then relaxed. One cell's values scatter about the glass's. Springs kept the hot anions from pairing. So fast a quench leaves more disorder than a real glass has, and the composition may really crystallise or unmix. VASP then calculated the cells in r²SCAN+rVV10 at one k-point, without spin. A cell counts as relaxed if no force is over 0.15 eV/Å. A learned potential proposes how the ions follow a strain or a field, and directions in which it slides are pinned. That can leave one cell's modulus a fifth too high. The moduli are Voigt's averages, an upper bound. Neighbours are counted within 1.32 times the cation's usual distance to its three nearest anions, and their means are over the cations. The mean bond length averages each kind of bond's median. The formation energy is from the elements' crystals and molecules, whose runs had their own cutoff and k-meshes, with no correction. The electrons' responses are plain r²SCAN's. The spectrum is of independent electrons on a finer mesh, with the empty bands raised by HSE06's shift. Tauc's line is fitted where α is 30,000 to 200,000 per cm, and no gap is given where it ends well below the cells' lowest transitions. The index is at 633 nm, from ε∞ in a finite field, with that spectrum's dispersion.", "check_against_measurements": {"summary": "Against measurements on dense films and bulk glasses of oxides and oxynitrides, this method's mean error, and its root-mean-square error in a change, were: density 1% low and 5% (45 cases); Young's modulus 18% low and 21% (29 cases); index 1% high and 3% (34 cases); dielectric constant κ 3% low and 37% (76 cases); Tauc gap 13% low and 23% (31 cases, and 1 with no value). Over amorphous materials of all sorts, they were 1% high and 2% for 50 bond lengths, and 1% high and 13% for 53 coordination numbers. No formation energy or thermal conductivity was compared.", "properties": {"density": {"bar": "met", "least_change_taken_as_resolved": "12%"}, "Young's modulus": {"bar": "missed, with an error in a change of 21% (23% among films), against a bar of 11% and 64% for predicting no change", "least_change_taken_as_resolved": "26%"}, "refractive index": {"bar": "missed, with an error in a change of 4.1% among films, against a bar of 3.5% and 19% for predicting no change", "least_change_taken_as_resolved": "7%"}, "dielectric constant κ": {"bar": "missed, with an error in a change of 37% (45% among films), against a bar of 15% and 90% for predicting no change", "least_change_taken_as_resolved": "57%"}, "Tauc gap": {"bar": "missed, with an error in a change of 23%, against a bar of 9% and 39% for predicting no change", "least_change_taken_as_resolved": "26%"}, "mean bond length": {"bar": "missed, with an error in a change of 2.7% among films, against a bar of 2% and 22% for predicting no change", "least_change_taken_as_resolved": "4%"}, "mean coordination number": {"bar": "missed, with an error in a change of 13% (15% among films), against a bar of 10% and 69% for predicting no change", "least_change_taken_as_resolved": "17%"}}}, "known_limit": "In the comparison with measurements, five of nine films with much La or Zr had a calculated κ of 1.6 to 1.8 times the measured one, though two of LaLuO₃ had a third too little. So a rise in κ that comes from adding either may not be real.", "atoms_in_the_cell": {"Hf": 14, "La": 16, "N": 4, "O": 58, "Si": 6}, "density_g_per_cm3": 6.909, "youngs_modulus_gpa": 110.251, "mean_coordination": 6.25, "mean_bond_length_angstrom": 2.275, "formation_energy_ev_per_atom": -3.525, "static_dielectric_constant": 19.156, "refractive_index": 2.016, "tauc_gap_ev": 4.936, "bulk_modulus_gpa": 101.986, "shear_modulus_gpa": 41.767, "electronic_dielectric_constant": 3.946, "hse06_gap_between_levels_at_gamma_ev": 4.306, "failures": [], "structure_from_the_learned_potential": {"cubic_cell_side_angstrom": 11.228, "positions_angstrom": {"Hf": [[4.686, 1.354, 7.148], [7.393, 11.055, 2.567], [6.35, 10.261, 5.679], [0.775, 2.135, 3.957], [4.061, 8.949, 8.13], [0.394, 4.898, 10.256], [9.102, 4.863, 7.776], [3.129, 6.605, 1.285], [4.504, 8.045, 3.851], [0.574, 1.068, 0.05], [2.494, 10.514, 5.814], [8.914, 6.057, 10.748], [8.068, 1.057, 8.395], [2.455, 9.94, 10.8]], "La": [[5.414, 0.743, 11.038], [9.873, 10.745, 5.057], [9.303, 10.054, 0.001], [3.006, 2.982, 1.217], [0.991, 8.991, 2.858], [5.963, 8.179, 11.061], [7.824, 2.99, 5.137], [6.421, 3.917, 9.904], [2.705, 5.089, 4.47], [6.122, 4.93, 2.423], [5.673, 6.127, 6.702], [9.372, 2.768, 1.806], [0.804, 7.762, 7.633], [2.041, 2.522, 8.43], [9.686, 6.554, 4.747], [8.302, 8.383, 8.219]], "N": [[1.469, 5.522, 0.777], [3.176, 9.815, 3.864], [4.561, 10.452, 6.843], [4.525, 3.123, 6.059]], "O": [[2.257, 4.95, 9.335], [6.701, 0.827, 6.974], [10.452, 9.516, 8.874], [8.1, 9.525, 6.222], [1.034, 0.247, 4.478], [4.354, 0.518, 1.985], [10.993, 6.844, 2.634], [7.465, 1.586, 1.797], [1.033, 2.944, 10.606], [7.229, 5.424, 0.414], [2.649, 1.019, 6.878], [9.879, 0.571, 7.516], [7.184, 1.812, 9.98], [9.558, 4.317, 9.801], [10.203, 4.984, 0.924], [5.103, 3.143, 0.414], [0.865, 5.86, 5.839], [9.219, 10.351, 2.547], [10.797, 8.639, 4.684], [4.082, 6.448, 10.662], [1.193, 3.239, 5.766], [9.974, 4.321, 5.818], [10.77, 6.678, 9.889], [9.849, 1.113, 0.03], [0.524, 4.314, 3.089], [2.697, 8.58, 0.97], [0.749, 1.817, 1.943], [2.657, 8.635, 6.427], [7.897, 10.501, 9.292], [5.146, 7.386, 2.038], [4.509, 0.809, 4.619], [7.552, 0.355, 4.546], [0.695, 0.548, 9.178], [8.303, 7.976, 10.756], [3.356, 6.923, 8.066], [5.735, 8.296, 5.458], [3.76, 4.918, 2.232], [0.587, 10.261, 0.502], [2.692, 0.716, 11.062], [2.963, 2.695, 3.712], [10.025, 1.963, 4.076], [7.67, 5.32, 6.16], [5.846, 8.041, 8.477], [7.828, 5.968, 8.943], [2.164, 9.136, 9.055], [8.161, 3.075, 7.663], [0.624, 10.263, 6.864], [5.713, 10.019, 3.526], [4.804, 4.908, 8.62], [0.101, 4.349, 7.959], [8.249, 4.344, 3.317], [4.383, 1.933, 8.968], [4.443, 9.808, 10.104], [5.689, 3.016, 3.656], [6.83, 10.138, 0.821], [4.751, 6.104, 4.55], [2.631, 7.18, 3.263], [9.807, 6.819, 7.091]], "Si": [[0.222, 5.456, 1.936], [4.302, 10.95, 3.352], [4.429, 2.493, 4.508], [11.057, 10.847, 8.163], [3.617, 5.816, 9.213], [0.268, 4.431, 6.331]]}}, "structure_relaxed_by_dft": {"cubic_cell_side_angstrom": 11.218, "positions_angstrom": {"Hf": [[4.682, 1.359, 7.129], [7.371, 11.074, 2.579], [6.348, 10.255, 5.68], [0.775, 2.123, 3.948], [4.063, 8.938, 8.122], [0.393, 4.879, 10.249], [9.101, 4.861, 7.764], [3.134, 6.605, 1.297], [4.482, 8.038, 3.874], [0.57, 1.065, 0.043], [2.493, 10.503, 5.805], [8.921, 6.054, 10.731], [8.066, 1.073, 8.394], [2.437, 9.929, 10.776]], "La": [[5.402, 0.738, 11.016], [9.864, 10.733, 5.049], [9.281, 10.066, 0.012], [2.982, 3.002, 1.202], [0.969, 8.979, 2.837], [5.963, 8.181, 11.074], [7.846, 2.979, 5.117], [6.415, 3.931, 9.898], [2.709, 5.071, 4.464], [6.109, 4.89, 2.402], [5.68, 6.112, 6.704], [9.38, 2.783, 1.795], [0.804, 7.753, 7.608], [2.052, 2.529, 8.407], [9.674, 6.525, 4.725], [8.292, 8.378, 8.214]], "N": [[1.487, 5.507, 0.781], [3.171, 9.814, 3.845], [4.554, 10.448, 6.833], [4.464, 3.14, 6.059]], "O": [[2.257, 4.94, 9.342], [6.694, 0.817, 6.978], [10.442, 9.504, 8.865], [8.103, 9.503, 6.209], [1.022, 0.233, 4.458], [4.416, 0.544, 2.003], [10.956, 6.837, 2.598], [7.468, 1.622, 1.819], [1.04, 2.932, 10.586], [7.246, 5.41, 0.419], [2.643, 1.006, 6.881], [9.877, 0.58, 7.511], [7.17, 1.825, 9.974], [9.546, 4.307, 9.787], [10.222, 4.962, 0.895], [5.092, 3.162, 0.42], [0.891, 5.838, 5.849], [9.194, 10.354, 2.541], [10.773, 8.618, 4.668], [4.091, 6.427, 10.665], [1.193, 3.206, 5.765], [9.971, 4.306, 5.817], [10.77, 6.666, 9.863], [9.833, 1.136, 11.215], [0.517, 4.319, 3.105], [2.68, 8.564, 0.952], [0.723, 1.833, 1.931], [2.686, 8.615, 6.387], [7.888, 10.503, 9.285], [5.143, 7.388, 2.056], [4.508, 0.806, 4.64], [7.553, 0.367, 4.556], [0.715, 0.532, 9.17], [8.299, 7.97, 10.766], [3.339, 6.924, 8.073], [5.725, 8.291, 5.476], [3.749, 4.912, 2.249], [0.566, 10.246, 0.498], [2.691, 0.707, 11.084], [2.949, 2.672, 3.7], [10.009, 1.968, 4.069], [7.676, 5.326, 6.15], [5.848, 8.037, 8.481], [7.82, 5.962, 8.936], [2.157, 9.145, 9.019], [8.139, 3.073, 7.651], [0.626, 10.247, 6.843], [5.717, 10.004, 3.54], [4.791, 4.897, 8.601], [0.105, 4.331, 7.958], [8.25, 4.406, 3.324], [4.369, 1.937, 8.955], [4.433, 9.792, 10.104], [5.691, 3.0, 3.677], [6.821, 10.153, 0.83], [4.739, 6.099, 4.568], [2.616, 7.177, 3.262], [9.797, 6.803, 7.087]], "Si": [[0.235, 5.445, 1.929], [4.309, 10.94, 3.355], [4.41, 2.491, 4.512], [11.056, 10.833, 8.149], [3.612, 5.809, 9.212], [0.278, 4.408, 6.331]]}}, "run_times": ["melt and quench on the learned potential PET-MAD-S 1.6 (with VASP's single points, to correct its pressure), 6 runs (98 to 103 atoms): 4,159 to 6,564 s each on 4 vCPUs (Intel Xeon).", "r²SCAN+rVV10 relaxation in VASP, 6 runs (98 to 103 atoms): 462 to 8,015 s each on 16 vCPUs (AMD EPYC, Intel Xeon).", "r²SCAN response to a field in VASP, 4 runs (98 to 103 atoms): 1,988 to 4,349 s each on 16 vCPUs (AMD EPYC, Intel Xeon).", "r²SCAN+rVV10 force constants in VASP, 4 runs (98 to 103 atoms): 1,110 to 2,280 s each on 16 vCPUs (AMD EPYC).", "r²SCAN+rVV10 elastic constants in VASP, 6 runs (98 to 103 atoms): 1,207 to 3,556 s each on 16 vCPUs (AMD EPYC, Intel Xeon).", "HSE06 levels in VASP, 4 runs (98 to 103 atoms): 439 to 663 s each on 16 vCPUs (AMD EPYC, Intel Xeon).", "r²SCAN optical spectrum in VASP, 4 runs (98 to 103 atoms): 822 to 1,554 s each on 16 vCPUs (AMD EPYC, Intel Xeon)."]}